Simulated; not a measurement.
{"formula": "MnMoF6", "space_group": "P-1", "property": "orbital make-up of the electronic states", "method": {"name": "r²SCAN+U (U = 1.7 eV on Mn and 2.7 eV on Mo), with Löwdin's projections of the states", "program": "our DFT code", "known_error": "In our tests on eleven compounds of Cr to Ni, VASP's U, which acts on other orbitals than our DFT code's, gave the d states 1 to 9 points more of the valence edge, in one made the lowest empty state another band's, and moved the d states' centre up by up to 0.4 eV and the anion's p down by up to 0.6 in the five where those were compared, while another choice of orbitals often changes a share by 10 to 60% of itself."}, "notes": ["Our DFT code projects the states on free atoms' orbitals, made orthogonal by Löwdin's method, and our own script averages over energy, so counts and shares are approximate.", "A shell's centre is the mean energy of the middle 80% of its filled states, over all its element's atoms, and its marks are the means around their 10% and 90% points. Its count includes its share of the bonds, so a formally empty shell has one too.", "What a shell has below the lowest energy that is counted, as in the 2s bands of N, O and F, is left out, so its count can be short.", "Energies are from the valence-band top, and states are counted down to −12 eV. A shell may have gaps between its marks, so its centre is a mean and needn't be a level. Weight in a distant band can pull a mark far out, and the centre too.", "The U lowers the filled states of the shell that it acts on and raises the empty ones, so these figures depend on its size.", "The shares of the highest filled and the lowest empty state are means over any states that are degenerate with them. Those within 0.3 eV can differ, since a flatter band nearby can outweigh that state.", "The rest of the states lies in shells that aren't named, such as most elements' outer s, or in no orbital, as between the atoms. Most metals' empty p shells aren't projected on, so their neighbours' counts and shares take in part of that weight.", "The remaining notes are on the crystal's structure and ground state.", "The gap in r²SCAN+U may be too narrow, but a U on Mo or W can also open a gap in a crystal that is really a metal.", "r²SCAN+U can choose the wrong magnetic order, or give one to a crystal that really has none.", "With a U, an order of the d orbitals can distort a crystal far more than it really does."], "caution": "The crystal's structure or ground state is in some doubt; see the notes after the results.", "structure": {"cell": {"a": 5.189, "b": 5.231, "c": 5.658, "alpha": 62.96, "beta": 62.72, "gamma": 60.74}, "sites": [["Mn", "1a", 0, 0, 0], ["Mo", "1h", 0.5, 0.5, 0.5], ["F", "2i", 0.1377, 0.7321, 0.7412], ["F", "2i", 0.2565, 0.614, 0.2659], ["F", "2i", 0.3822, 0.1266, 0.7461]], "relaxed_in": "r²SCAN+U (U = 1.7 eV on Mn and 2.7 eV on Mo)", "starting_structure": "a calculated one from the Open Quantum Materials Database"}, "values": {"filled_shells": {"Mn 3d": {"electrons_per_atom": 5.1, "centre_eV": -1.7, "lower_mark_eV": -5.1, "upper_mark_eV": -0.2}, "Mo 4d": {"electrons_per_atom": 3.4, "centre_eV": -3.92, "lower_mark_eV": -6.7, "upper_mark_eV": -0.2}, "F 2p": {"electrons_per_atom": 5.6, "centre_eV": -4.51, "lower_mark_eV": -6.3, "upper_mark_eV": -3.0}}, "shares_within_0.3_eV_of_the_valence_band_top_percent": {"Mn 3d": 39, "F 2p": 30, "Mo 4d": 28, "the rest": 3}, "shares_within_0.3_eV_of_the_conduction_band_bottom_percent": {"Mo 4d": 74, "F 2p": 21, "Mn 3d": 1, "the rest": 4}, "shares_of_the_highest_filled_state_percent": {"Mn 3d": 52, "F 2p": 29, "Mo 4d": 16, "the rest": 3}, "shares_of_the_lowest_empty_state_percent": {"Mo 4d": 75, "F 2p": 20, "Mn 3d": 1, "the rest": 4}}, "ground_state": {"method": "r²SCAN+U", "program": "our DFT code", "energy_above_hull_meV_per_atom": 0, "magnetic_order": "antiferromagnetic", "kind_of_order_is_decided_in_this_method": false}, "notes_on_the_results": {"notes": ["The remaining notes are on the crystal's structure and ground state.", "The crystal's relaxation began in space group Fm-3m with 8 atoms in the primitive cell, and didn't keep that symmetry.", "The magnetic order is undecided, since the order that was lowest in rougher runs has no final run on this structure.", "The pattern of the opposed spins is in doubt, since the order that was lowest in rougher runs seems to lack a change of structure by which the ground state gained.", "The electrons with a U may settle in several states, and this is the lowest that a search found in this cell."]}, "run_times": {"this_property": ["Our DFT code, r²SCAN+U single point with density of states (16 atoms, 100 k-points, 880-point k-mesh for the density of states, spin-polarised): 96 s on 16 vCPUs (AMD EPYC)."]}}